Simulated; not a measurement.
{"film": "amorphous Ga–Zn oxide (Ga:Zn = 1:2)", "defect": "one added H", "method": "Plane-wave PAW DFT in VASP 6.6.1, with the potentials In_d, Ga_d_GW, Zn, O and H, at 450 eV, in a periodic amorphous cell of about 72 metal atoms, made self-consistent at the one k-point (¼, ¼, ¼). Each run begins with a rough one in PBEsol, which in a charged cell gives a BRMIX warning, as it starts from neutral atoms. Every run is a single point at a structure that r²SCAN relaxed in our DFT code, in a cell that a learned potential had quenched. A defect's structure is a minimum from a search about one site. It needn't be the lowest there, nor its charge the stable one. The cell has one defect for about 100 O, and a uniform background cancels any charge. Its O are matched to the perfect film's by the least movement, which also names any vacant site, and a distance from the defect is from the nearest of that site and its H. r²SCAN and LAK are meta-GGAs, and HSE06 is a screened hybrid. A quadrupole coupling, as NMR sees it, is C_Q = eQV_zz/h, where V_zz is the largest principal value in size of the electric field gradient at the nucleus, with the atoms at rest and no spin. η is that tensor's asymmetry, from 0 to 1, and near 1 the sign of C_Q means little. Q is 2.85783 for ²H, −25.58 for ¹⁷O, 772 for ¹¹⁵In, 107 for ⁷¹Ga and 122 for ⁶⁷Zn, in mb (Pyykkö, Mol. Phys. 116, 1328, 2018), the last good to 8%. The cores are frozen, so their polarisation is left out. The atoms described are any H, any hydroxyl's O, the nearest metal to any H on metal and, where electrons are trapped, the nearby metal or pair of metals whose spheres gain most s electrons in r²SCAN. Beside an H, those must also match the metals that hold the electrons in our DFT code. If that leaves no O or no metal, the most changed one is added, which is that within 4 Å whose 1s level the defect moves most, up or down. In, Ga and Zn count as bonded to O within 2.65, 2.35 and 2.5 Å, and to H within 2.45, 2.2 and 2.25, and H to O within 1.3.", "film's_making": "The film is modelled by 7 cubic, periodic and stoichiometric cells of 156 atoms, with no surface and no hydrogen of their own. A learned potential cooled each from a melt, at 30 K/ps from 1,900 to 700 K, at no pressure. Most compositions were cooled more slowly, but those like this one then tend to crystallise. 1 more of this film's cells was dropped for beginning to crystallise. r²SCAN relaxed the cells to zero pressure, though a cube keeps a shear stress of about 1 GPa, and aged them: it put a vacancy (neutral, and +2) or a proton at each O, or a hydride beside each metal atom, relaxed, undid that and relaxed again, and kept any form that was over 0.04 eV lower with no O–O or metal–metal bond. A wider search can still find lower ones. A sputtered or ALD film isn't made so, and its structure may differ.", "known_errors": "Against PySCF's r²SCAN with all electrons in 11 small molecules, the gradients at In, Ga and Zn were on average 10 to 12% too small with the usual potentials, and 2 to 4% with semicore ones, which free the next s and p shells. With either they were about 4% too small at O, and 3% too large at H. In four cells of amorphous InGaZnO₄, semicore potentials raised In's by 10%, Ga's by 9% and Zn's by 4%. No value here is corrected for that. In five defects' cells with the usual potentials, a cutoff of 600 eV or four k-points moved an element's in r²SCAN by under 1% on average. No larger cell was tried, and no second code has repeated a film.", "lab_check": "Against seven measured couplings of Zn, Ga and O in crystalline oxides and hydroxides, r²SCAN's median miss was 20%, which misses our bar of 15%, LAK's 20% and HSE06's 18%. r²SCAN's were 20 to 26% too small at three Ga, 43% at the one Zn, and up to 17% too large at three O. With semicore potentials, which we tried afterwards, its median miss was 18%. We found none at In or H, or in a film.", "series": "Quadrupole couplings: added H atoms in amorphous Ga–Zn oxide (Ga:Zn = 1:2)", "cell": {"name": "cell 1, site 108", "atoms_with_no_defect": "Ga24 Zn48 O84", "side_Å": 12.56, "film's_density_g/cm³": 5.14}, "charge": "+1", "hydrogen_is": "a hydroxyl", "atoms_within_4_Å_of_the_defect_or_described_below,_by_their_numbers_in_this_cell,_xyz_in_Å": "H 156: 0.00 0.00 0.00; O 80: -0.52 -0.49 -0.67; O 108: 0.39 1.60 1.08; Zn 46: 1.06 -1.38 -1.53; Zn 36: -1.30 0.91 -1.81; O 139: 2.31 -0.75 -0.01; Ga 6: -1.39 1.47 1.39; Zn 65: -2.03 -1.38 0.41; Zn 52: 2.25 0.94 0.91; O 128: -1.82 -0.21 2.00; O 86: 0.13 -2.53 1.36; O 148: -2.43 1.79 -0.18; Zn 37: -0.18 -1.31 2.86; O 131: 0.00 2.25 -2.23; Zn 61: 2.04 -2.09 1.39; O 90: 2.07 0.05 -2.66; Ga 18: 1.81 1.82 -2.23; O 113: 2.45 2.32 -0.58; Zn 24: 1.11 3.35 0.55; O 151: -3.53 -0.92 -0.76; O 79: 1.94 -0.98 3.05; O 153: 0.00 -1.78 -3.41; Zn 48: 3.69 -0.33 -1.32; O 136: -2.27 0.06 -3.27", "nuclei": [{"nucleus": "²H of atom 156", "is": "a hydroxyl's H", "neighbours_(and_how_many_O_each_metal_has)": "nearest O at 0.980 and 1.97 Å; its O has Zn at 1.97 Å (4 O), Zn at 2.01 Å (5 O), Zn at 2.05 Å (4 O)", "C_Q_MHz": {"r²SCAN": 0.248, "LAK": 0.247, "HSE06": 0.249}, "η": {"r²SCAN": 0.05, "LAK": 0.06, "HSE06": 0.05}}, {"nucleus": "¹⁷O of atom 80", "is": "a hydroxyl's O", "neighbours_(and_how_many_O_each_metal_has)": "Zn at 1.97 Å (4 O), Zn at 2.01 Å (5 O), Zn at 2.05 Å (4 O); H at 0.980 Å", "from_the_defect_Å": 0.98, "in_the_perfect_film": "Zn at 1.88 Å (4 O), Zn at 1.89 Å (4 O), Zn at 1.90 Å (5 O)", "moved_from_there_Å": 0.1, "in_the_perfect_film_in_r²SCAN": {"C_Q_MHz": 3.92, "η": 0.37}, "C_Q_MHz": {"r²SCAN": -5.02, "LAK": -5.42, "HSE06": -5.04}, "η": {"r²SCAN": 0.15, "LAK": 0.12, "HSE06": 0.15}}, {"nucleus": "⁶⁷Zn of atom 36", "is": "the most changed metal within 4 Å", "neighbours": "O at 1.92, 1.94, 1.97 and 2.17 Å; nearest metal Ga at 2.91 Å", "from_the_defect_Å": 2.41, "in_the_perfect_film": "O at 1.88, 1.93, 1.97 and 2.24 Å; nearest metal Ga at 2.98 Å", "moved_from_there_Å": 0.14, "in_the_perfect_film_in_r²SCAN": {"C_Q_MHz": 31.4, "η": 0.41}, "C_Q_MHz": {"r²SCAN": 22.7, "LAK": 23.1, "HSE06": 22.9}, "η": {"r²SCAN": 0.32, "LAK": 0.32, "HSE06": 0.34}}], "other_atoms_within_4_Å": {"columns": "the atom (and its neighbours), its distance from the defect in Å, C_Q in MHz in the perfect film in r²SCAN, the same here in r²SCAN, LAK and HSE06, and η here in r²SCAN", "rows": ["O 108 (GaZn2) 1.97 4.23 4.82 4.52 4.96 0.85", "Zn 46 (5 O) 2.32 -22.3 -15.0 -15.2 -15.5 0.80", "O 139 (Zn4) 2.43 2.30 2.56 2.34 2.66 0.12", "Ga 6 (4 O) 2.46 -19.2 -11.1 -11.1 -11.6 0.37", "Zn 65 (4 O) 2.49 26.6 21.0 21.3 21.3 0.46", "Zn 52 (4 O) 2.61 17.6 16.4 16.8 16.8 0.30", "O 128 (GaZn3) 2.71 -1.99 2.23 2.03 2.37 0.80", "O 86 (Zn3, was Zn4) 2.88 5.02 4.00 3.62 4.14 0.81", "O 148 (Ga2Zn2) 3.02 -3.19 -2.60 -2.44 -2.73 0.71", "Zn 37 (5 O, was 4 O) 3.16 -14.4 18.2 18.6 18.5 0.66", "O 131 (Ga2Zn) 3.17 5.72 5.71 5.42 5.87 0.23", "Zn 61 (4 O) 3.23 14.0 11.9 12.1 12.1 0.69", "O 90 (GaZn3) 3.38 3.14 3.27 3.04 3.39 0.40", "Ga 18 (4 O) 3.40 9.4 9.0 9.0 9.4 0.81", "O 113 (GaZn3) 3.42 2.00 -2.08 -2.00 -2.19 0.91", "Zn 24 (5 O) 3.57 -13.7 11.7 12.0 12.2 0.93", "O 151 (GaZn2) 3.72 3.77 4.54 4.28 4.68 0.34", "O 79 (Zn4) 3.75 5.05 4.65 4.26 4.86 0.15", "O 153 (GaZn3) 3.85 3.45 2.69 2.48 2.81 0.77", "Zn 48 (4 O) 3.94 20.4 23.2 23.7 23.7 0.48", "O 136 (Ga2Zn, was Ga2Zn2) 3.98 4.61 5.31 5.09 5.42 0.39"]}, "run_times": ["r²SCAN ground state, with core levels and field gradients, in VASP, 2 runs (156 to 157 atoms): 458 to 502 s each on 16 vCPUs (AMD EPYC).", "LAK ground state, with core levels and field gradients, in VASP (157 atoms): 445 s on 16 vCPUs (Intel Xeon).", "HSE06 ground state, with core levels and field gradients, in VASP (157 atoms): 3,514 s on 16 vCPUs (AMD EPYC)."]}